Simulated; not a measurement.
{"formula": "Zr2Nb2Ru", "space_group": "I4/mmm", "property": "optical response and colour of a metal", "method": {"name": "r²SCAN", "program": "dft", "known_error": "In our tests on 21 metals, its reflectance near 633 nm missed the measured one by 4 percentage points in the median, but by 19 to 28 in copper, TiN and AuAl₂, and in an earlier test by 38 in VN."}, "notes": ["The spectrum is that of independent particles, without local fields or spin–orbit coupling. The free electrons' damping isn't calculated, but taken as 0.1 eV. The transitions between bands are smeared by 0.1 eV, and their lifetimes, which would smooth peaks and dips, are left out.", "A reflectance is a flat surface's at normal incidence, and the colour is that of its mirror reflection in daylight. They and ε are means over polarisations. The film is free-standing and has that mean ε, and the sunlight is AM1.5G. The sphere is far smaller than the wavelength, and a value for a range is a mean over photon energy.", "The lowest plasmon is taken as the first energy at which ε₁ rises through zero with an ε₂ under 2, or under 5 if that zero is sharp. The strongest peak of energy loss can lie far higher. Over 8 eV ε₁ often grazes zero, so the plasmon can be many eV wide, and another zero could have counted. Its energy hasn't been tested against measurement."], "values": {"unscreened_plasma_energy_of_free_electrons_eV": 4.86, "least_unscreened_plasma_energy_over_polarisations_eV": 2.69, "polarisation_of_plasmon_and_onset": "across c", "lowest_plasmon_eV": 11.01, "interband_onset_eV": null, "reflectance_percent": {"450 nm": 56, "550 nm": 58, "633 nm": 59, "650 nm": 59}, "permittivity_at_633_nm": {"ε1": -0.79, "ε2": 26}, "interband_ε2": {"0.5 eV": 99, "0.75 eV": 62, "1 eV": 39, "1.25 eV": 34, "1.5 eV": 27, "2 eV": 26, "3 eV": 19, "5 eV": 14}, "plasmonic_quality_−ε1/ε2_at_633_nm": 0.03, "colour_CIELAB": {"L*": 81, "a*": -1, "b*": 2, "C*": 2}, "sunlight_absorbed_by_an_opaque_piece_percent": 36, "daylight_through_a_10_nm_film_percent": 17, "width_of_hyperbolic_range_eV": 0.0, "absorption_of_a_small_sphere_in_water_um2_per_um3": {"400 to 700 nm": 12, "700 to 1350 nm": 4.4}, "mean_interband_ε2_from_800_to_2500_nm": 48}, "structure": {"cell": {"a": 3.318, "c": 16.901}, "sites": [["Zr", "4e", 0, 0, 0.405], ["Nb", "4e", 0, 0, 0.2064], ["Ru", "2a", 0, 0, 0]], "relaxed_in": "r²SCAN", "starting_structure": "a calculated one from the Alexandria database"}, "ground_state": {"method": "r²SCAN", "program": "dft", "energy_above_hull_meV_per_atom": 29, "magnetic_order": "none"}, "notes_on_the_results": {"notes": ["The free electrons' plasma energy is 4.86 eV (5.6 across c and 2.7 along c). The plasmon is given for light polarised across c, where the crystal conducts best. That polarisation's ε₁ first rises through zero at 2.07 eV, but with an ε₂ of 25 that is too damped to count as a plasmon. The lowest zero that is sharp, or has little loss, is the plasmon at 11.01 eV.", "For light polarised across c, the ε₂ of the transitions between bands is already over 1 at 0.3 eV, the lowest energy that is looked at, so no onset is given. A clear window, in which it stays under 1 just above the plasmon, is looked for only where the plasmon lies under 5 eV.", "At 633 nm, by axis, ε is −1.4 + 25i across c and 0.48 + 30i along c.", "The absorption of a small sphere of it in water has no strong, clear peak between 0.5 and 5 eV, but rises to 37 μm² per μm³ by 5 eV. The sphere's plasmon needs ε₁ near −3.5 and a small ε₂.", "From 2.66 eV to 3.34 eV, ε₁ is negative for one polarisation and positive for another, and that is the widest of several such stretches. But to count as hyperbolic it has to be larger in size than ε₂ in both, and no such range is 0.05 eV wide. Within that stretch it comes nearest at 3.11 eV, where ε is −3.3 + 18i across c and 1.9 + 19i along c."]}, "run_times": {"this_property": ["r²SCAN single point with independent-particle optics (5 atoms, 675 k-points, 88 bands, k·p interpolation between the k-points): 59 s on 4 vCPUs (AMD EPYC)."]}}